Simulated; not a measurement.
{"formula": "Ag2Al2SeS3", "space_group": "C2", "property": "point defect", "of": {"defect": "N on S's site", "site": ["S", "2b", 0, 0.7198, 0.5]}, "method": {"name": "DD-RSH-CAM supercell at one k-point, with the atoms held where r²SCAN left them after a search in PBEsol, and corrected for its size", "program": "VASP 6.6.1, with our DFT code for the band gap and the permittivities, and pydefect 0.10.1 for the correction", "known_error": "Four deep acceptors' levels were 0.4 to 1.2 eV deeper than measured."}, "notes": ["Charges from +1 to −1 were calculated, in a supercell of 48 atoms whose images lie 10.5 Å apart. There, at one mean-value k-point, away from Γ, VASP relaxed nine defect structures with PBEsol, and then, with r²SCAN, the best at each charge that the defect held. A relaxation stops, often at its first step in the second functional, once it is predicted to gain under 4 meV more in the first or 8 meV in the second, and that gain is counted. One that runs out of steps may have up to 50 meV left. The size correction (after Kumagai and Oba) uses a static permittivity of 7.7 to 8.0 by axis. Of two sites it is on the one that is lowest at a charge of −1, by 0.06 eV in PBEsol. Its other charges were started only there, and on another site its levels may differ.", "VASP then ran DD-RSH-CAM on four of the defect's structures and on the perfect cell, with the atoms held. Those are the states that were stable in r²SCAN or might become so, and the hybrid hasn't tested any other charge. The valence-band top is the perfect cell's highest level, moved by r²SCAN's step from its k-point to the true top, and the gap of 3.6 eV is DD-RSH-CAM's by our DFT code. DD-RSH-CAM's share of exact exchange falls from 100% at short range to 18% at long range, which is the inverse of the crystal's electronic permittivity, and is half way between at 0.4 Å.", "The remaining notes are on the crystal's structure and ground state.", "r²SCAN puts Cu's and Ag's filled d levels too high, so such a compound's gap is typically 0.6 to 1.1 eV too narrow, and can close."], "caution": "Some of these results are doubtful; see the notes after them.", "structure": {"cell": {"a": 11.923, "b": 5.751, "c": 5.847, "beta": 118.53}, "sites": [["Ag", "4c", 0.1339, 0, 0.871], ["Al", "4c", 0.127, 0.5177, 0.3822], ["Se", "2a", 0, 0.2957, 0], ["S", "2b", 0, 0.7198, 0.5], ["S", "4c", 0.2508, 0.267, 0.7026]], "relaxed_in": "r²SCAN", "starting_structure": "a calculated one from the Open Quantum Materials Database"}, "values": {"stable_charges": null, "transition_levels": null}, "ground_state": {"method": "r²SCAN", "program": "our DFT code", "energy_above_hull_meV_per_atom": 3, "magnetic_order": "none"}, "notes_on_the_results": {"notes": ["Its levels in DD-RSH-CAM aren't settled, since at a charge of +1 a carrier has a wide orbital, which in so small a cell gains up to 0.3 eV too much by exchange with itself.", "Counting from the valence-band top, the study from r²SCAN's energies, in HSE06's gap of 2.9 eV, has (0/−1) at 0.84 eV. That puts (0/−1) 2.07 eV below HSE06's conduction-band bottom.", "These further numbers aren't settled. By DD-RSH-CAM's own states, at +1, 0 and −1, (+1/0) lies 0.13 eV above the valence-band top, and (0/−1) lies 0.99 eV above the valence-band top. The energy of so spread a hole depends on the cell. At its one k-point, the perfect crystal's highest filled level lies 0.02 eV below the valence-band top, and the hole gains up to 0.32 eV by exchange with itself."]}, "run_times": {"this_property": ["Our DFT code, r²SCAN DFPT permittivity and Born charges with their ground state (8 atoms, 96 k-points, further k-points of its own for the field's response): 19 s on 16 vCPUs (AMD EPYC).", "Our DFT code, RPA@r²SCAN dielectric matrix at one q-point with its ground state (8 atoms, 4 k-points, 735 empty bands, 150 eV screening cutoff): 15 s on 16 vCPUs (AMD EPYC).", "Our DFT code, DD-RSH-CAM single point (8 atoms, 60 k-points): 66 s on 16 vCPUs (AMD EPYC).", "Our DFT code, DD-RSH-CAM's screened stand-in single point with band energies (8 atoms, 60 k-points, bands at 3 k-points): 76 s on 16 vCPUs (AMD EPYC).", "Our DFT code, r²SCAN single point (8 atoms, 60 k-points): 9 s on 4 vCPUs (AMD EPYC).", "Our DFT code, HSE06 single point with band energies (8 atoms, 60 k-points, bands at 3 k-points): 57 s on 16 vCPUs (AMD EPYC).", "Our DFT code, r²SCAN single point with band energies (8 atoms, 5×5×5 k-mesh, bands at 4 k-points): 13 s on 4 vCPUs (AMD EPYC).", "Our DFT code, r²SCAN DFPT Γ-point phonons, permittivity and Born charges with their ground state (8 atoms, 96 k-points, further k-points of its own for the field's response): 37 s on 16 vCPUs (AMD EPYC).", "pydefect, finite-size charge corrections, 14 runs: 2 to 3 s each on 4 vCPUs (AMD EPYC), summing to 30 s.", "Its runs, timed or not, include those on the perfect crystal, and the semilocal search for the defect's structures."]}}